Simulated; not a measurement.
{"title": "Solution and diffusion of Ar in amorphous Ti₃₅Al₁₅N₅₀", "host": "amorphous Ti₃₅Al₁₅N₅₀", "guest": "Ar", "method": "Plane-wave PAW DFT in VASP 6.6.1, as means over periodic cells of 100 to 120 atoms that learned potentials quenched. The learned potential PET-MAD-S 1.6 mapped the guest's sites and hops. r²SCAN chose among them, and relaxed the lowest site and the highest saddle. PBEsol and RPBE are single points on those structures, scaled to their own volumes of the host, and may themselves prefer others. The searches, relaxations and vibrations used 400 eV, the k-point (¼, ¼, ¼), Gaussian smearing of 0.15 eV and, for most elements, cheaper PAW files. The final single points used 500 eV, a shifted 2×2×2 mesh and smearing of 0.1 eV, extrapolated to none, with the files N_GW_new, Al, Ar_GW, Ti_sv. Atoms were moved without spin. r²SCAN's final run was repeated from starting moments for the glass alone, and for another structure if that or a rough test of its own gained over 0.01 eV. The lower counts, and the other methods have no spin. r²SCAN favours moments, so a few μB in a cell needn't mean that the real glass is magnetic. The potential's own forces on the glass alone were subtracted from it, and we added weak springs against the glass's rearrangements, which it puts too low. Sites and tops were ranked by DFT's single points, less the potential's estimate of their further relaxation, and it also chose the steps of DFT's relaxations. The highest saddle was converged on DFT's forces, has a negative curvature along its mode, and was relaxed to both sides. The energies of the other sites and tops are r²SCAN's single points at structures that the potential relaxed, and so are too high, and can lie over the converged saddle. The chain's neighbours and jumps are all the potential's, and its sample of places is spread evenly over the potential's ranking.", "lab_check": "This sort of case hasn't been checked against measurements. For H in metallic glasses, the same calculation mostly gave barriers that were too high, by 30 to 80%, and too low a D.", "known_errors": "Six cells with H, O or F were repeated in r²SCAN in four ways: on a 3×3×3 mesh, at 600 eV with more exact PAW files, relaxed on the final settings, and in a second program (our DFT code). The activation energy of diffusion moved by at most 0.08 eV or 6%, and the solution energy by at most 0.03 eV or 14% for H, and 0.11 eV or 3% for O and F. The search can err by more. A harder map, from another seed, changed neither energy in three cells with H. In six with O or F it left the solution energy alone, and changed the activation energy by −7 to +3%, or once by −13% through a fall of the glass's own. In three with Cl it moved the solution energy by −0.9 to +0.2 eV (up to 70%), and the activation energy by −8 to +39%. Relaxing four more sites in DFT gave a lower total energy in 2 of 12 cells with O or F, by 8 and 24% of the activation energy, perhaps through falls of the glass's own. No other guest had these tests. They came before a further search, with the guest in each host atom's place, which a cell names if it had it. Between the cells of one glass, the activation energy of diffusion has a standard deviation of about 15%. The solution energy's is 0.06 eV for H in alloys and 0.2 eV in nitrides and carbides (of a typical 0.4 eV), 0.2 to 0.3 eV for N, O and F (about 10%), 0.3 to 0.4 eV for B, C and Cl (35 to 50%), and 0.2, 0.45 and 0.7 eV for He, S and Ar (about 20%). Br's is 0.7 eV, as large as its typical value. A smaller difference between two hosts may be chance.", "the_host": {"cells": "3 periodic cells with no surface, chosen from four or five for a low energy and no strong Bragg peak, though so small a cell can be partly ordered or demixed. Learned potentials quenched them from the melt (NEP89, under 1 GPa, at about 400 K/ps; PET-MAD-S 1.6 at about 200 K/ps), with springs to keep hot anions from pairing. The learned PET-MAD-S 1.6 annealed each briefly and kept whichever of 430 or more local disturbances, swaps of unlike atoms among them, lowered it, and r²SCAN relaxed it to about zero stress, in our DFT code, which also gave its density and modulus. Such a glass can still settle further, and a deposited film can be more porous, less pure or crystalline.", "atoms_in_a_cell": {"Al": 18, "N": 60, "Ti": 42}, "density_g_cm3": 4.16, "rough_bulk_modulus_GPa": 170}, "definitions": "The guest is one added, neutral atom in a cell of fixed size. No atom is taken out, so a slow reaction with the film could end lower. Its solution energy is that of the lowest site found, over the glass and one atom's share of Ar gas, in the same method. The activation energy of permeation is that of the highest saddle on the lowest chain of hops found that repeats without end, in whichever direction is easiest, from the same zero, and can be negative. That of diffusion is the difference of the two. Both are for a dilute guest that has found the lowest site, with no pores, surfaces or other guests, and none of the three includes vibrations. A chain restores the glass once in each period, so any easier way that leaves it changed, as by trading places with its atoms, is missed. Sites at which the potential shows that the glass has had a fall of its own aren't used. Where DFT still finds that the glass's moves at the site or the saddle lower it without the guest, that energy counts from the lower glass. The guest's own damage can hide such a fall, and none is taken out of the total energies of the chain and the other places. Vibrations are the guest's own, harmonic, with the host held, and at the saddle the two highest count. All three can be real there, since the unstable mode also moves the host. A zero-point term is to be added to its energy. D can be off by several orders of magnitude, and by most when cold. It's the chain's mean squared jump times the quantum harmonic rate from the lowest site over the highest saddle, with no tunnelling, no other sites filled and no other saddles. Its mean over the cells is geometric. A partial volume comes from the rise in pressure and the host's rough bulk modulus, and so does the estimated change at a relaxed volume, which isn't included in any value. Neighbours are at most 15% farther than the nearest atom, or 28% once each distance is divided by the sum of the two covalent radii. atoms_near gives the x, y and z from the guest, in Å, of the atoms within 3.4 Å. Charges are Bader's.", "means_over_the_cells": {"solution_energy_eV": {"r²SCAN": 2.42, "PBEsol": 2.02, "RPBE": 2.89}, "activation_energy_of_permeation_eV": {"r²SCAN": 7.34, "PBEsol": 6.89, "RPBE": 7.46}, "activation_energy_of_diffusion_eV": {"r²SCAN": 4.93, "PBEsol": 4.87, "RPBE": 4.56}, "zero-point_terms_eV": {"r²SCAN": {"solution_energy": 0.04, "activation_energy_of_permeation": 0.04, "activation_energy_of_diffusion": 0.0}}, "log10_of_D_in_m²_per_s": {"25 °C": {"r²SCAN": -90.4, "PBEsol": -89.4, "RPBE": -84.3, "spread": 6.1}, "100 °C": {"r²SCAN": -73.6, "PBEsol": -72.9, "RPBE": -68.8, "spread": 4.9}, "400 °C": {"r²SCAN": -44.0, "PBEsol": -43.5, "RPBE": -41.3, "spread": 2.7}}, "log10_of_the_ideal_gas's_pressure_in_bar_that_half_fills_the_lowest_site": {"25 °C": {"r²SCAN": 47.8, "PBEsol": 41.1, "RPBE": 55.9, "spread": 14.8}, "100 °C": {"r²SCAN": 39.5, "PBEsol": 34.2, "RPBE": 46.0, "spread": 11.8}, "400 °C": {"r²SCAN": 24.8, "PBEsol": 21.9, "RPBE": 28.4, "spread": 6.5}}}, "methods_agree_on_the_sign_of": {"solution_energy": true, "activation_energy_of_permeation": true}, "methods'_spread_as_a_%_of_the_activation_energy_of_diffusion": 7, "by_cell": {"cell 1": {"search": "On the potential, 220 starts, 100 shakes of the lower sites and 649 rough paths gave sites at 50 places over 1 Å apart, and 38 saddles. No saddles were found to join 21 of the paths that were refined, which count by their highest points. In its further search for the lowest site, 1590 starts had the guest in a host atom's place, and that atom in a hole beside it.", "solution_energy_eV": {"r²SCAN": 1.36, "PBEsol": 0.93, "RPBE": 1.92}, "activation_energy_of_permeation_eV": {"r²SCAN": 7.03, "PBEsol": 6.75, "RPBE": 7.31}, "activation_energy_of_diffusion_eV": {"r²SCAN": 5.67, "PBEsol": 5.82, "RPBE": 5.38}, "r²SCAN": {"lowest_site": {"neighbours_Å": "N 2.80, Al 2.87, N 3.03, N 3.04, Al 3.06, N 3.09, Al 3.11, Ti 3.14, N 3.15, N 3.17, Ti 3.32, Ti 3.43, Ti 3.74, Ti 4.02", "charge_e": -0.09, "cell's_moment_μB": {"with_the_guest": 0.0, "glass_alone": 0.0}, "wavenumbers_per_cm": "134, 155, 202", "partial_volume_Å³": 2.7, "estimated_change_at_a_relaxed_volume_eV": -0.01, "host's_largest_move_Å": "N 3.48", "without_the_guest": "the glass relaxes to another state, at +0.44 eV on the searches' settings", "atoms_near": "N -1.95 1.14 1.66; Al 0.65 -0.33 -2.77; N 0.26 2.57 -1.58; N 2.50 -0.15 -1.73; Al -0.79 -2.38 -1.75; N 1.60 -2.10 1.60; Al -0.21 -2.61 1.68; Ti 2.80 -1.41 0.07; N -1.22 -0.49 -2.87; N 2.91 0.27 1.24; N -1.00 -3.11 -0.02; Ti -3.29 0.42 0.22"}, "highest_saddle": {"neighbours_Å": "Ti 2.32, N 2.44, Al 2.51, N 2.52, N 2.57, Ti 2.59, Al 2.61", "charge_e": -0.18, "cell's_moment_μB": {"with_the_guest": 0.0, "glass_alone": 0.0}, "wavenumbers_per_cm": "68i, 218, 372", "partial_volume_Å³": 14.2, "estimated_change_at_a_relaxed_volume_eV": -0.11, "host's_largest_move_Å": "N 2.30", "without_the_guest": "the glass relaxes to another state, at +0.83 eV on the searches' settings", "atoms_near": "Ti 1.43 -1.80 0.23; N -0.77 2.30 -0.29; Al -1.49 -1.68 -1.13; N 2.27 -0.05 1.09; N -2.46 -0.07 -0.71; Ti 2.25 1.12 -0.63; Al -2.18 1.31 0.55; N 0.16 -0.93 2.60; N 0.05 -2.86 -0.83; Al -0.48 0.69 3.13; Ti -0.66 2.10 -2.39; N 1.37 2.11 -2.14; Ti 0.43 3.09 1.10"}, "total_energies_over_the_lowest_site's_on_the_searches'_settings_eV": {"an_even_sample_of_the_places": [["1 Al, 5 N, 4 Ti", 2.25], ["1 Al, 2 Ti", 3.4], ["1 Al, 3 N, 1 Ti", 4.01], ["4 N, 5 Ti", 4.56], ["2 N, 5 Ti", 4.26], ["2 Al, 2 N, 3 Ti", 5.18], ["2 Al, 7 N, 3 Ti", 5.11], ["4 N, 6 Ti", 5.68], ["1 Al, 5 N, 4 Ti", 6.74], ["3 N, 4 Ti", 7.03]], "one_period_of_the_chain": [{"from": "2 Al, 3 N, 1 Ti", "site_eV": 2.07, "jump_Å": 2.9, "through": "2 Al, 3 N, 2 Ti", "converged_saddle_eV": 5.76}, {"from": "1 Al, 2 N, 4 Ti", "site_eV": 4.8, "jump_Å": 2.9, "through": "1 Al, 3 N, 5 Ti", "rough_path's_top_eV": 5.35}, {"from": "5 N, 7 Ti", "site_eV": 3.66, "jump_Å": 0.3, "through": "5 N, 6 Ti", "top_eV": 4.09}, {"from": "5 N, 6 Ti", "site_eV": 3.27, "jump_Å": 0.2, "through": "5 N, 6 Ti", "top_eV": 3.24}, {"from": "5 N, 6 Ti", "site_eV": 3.23, "jump_Å": 0.2, "through": "5 N, 5 Ti", "top_eV": 3.16}, {"from": "5 N, 5 Ti", "site_eV": 3.11, "jump_Å": 3.3, "saddle": "none on the potential"}, {"from": "2 N, 3 Ti", "site_eV": 5.62, "jump_Å": 0.1, "through": "2 N, 3 Ti", "top_eV": 5.59}, {"from": "2 N, 3 Ti", "site_eV": 5.29, "jump_Å": 0.5, "through": "2 N, 3 Ti", "top_eV": 5.5}, {"from": "4 N, 5 Ti", "site_eV": 3.16, "jump_Å": 3.4, "through": "5 N, 5 Ti", "top_eV": 4.21}, {"from": "1 Al, 5 N, 5 Ti", "site_eV": 2.8, "jump_Å": 0.1, "saddle": "none on the potential"}, {"from": "1 Al, 6 N, 5 Ti", "site_eV": 3.04, "jump_Å": 0.1, "through": "1 Al, 6 N, 5 Ti", "top_eV": 3.39}, {"from": "1 Al, 6 N, 5 Ti", "site_eV": 3.42, "jump_Å": 0.4, "through": "1 Al, 3 N, 4 Ti", "top_eV": 3.44}, {"from": "1 Al, 3 N, 4 Ti", "site_eV": 3.38, "jump_Å": 3.4, "through": "1 Al, 2 N, 3 Ti", "rough_path's_top_eV": 5.8}, {"from": "1 Al, 5 N, 4 Ti", "site_eV": 5.01, "jump_Å": 3.4, "through": "1 Al, 5 N, 4 Ti", "top_eV": 5.03}, {"from": "1 Al, 1 N, 2 Ti", "site_eV": 2.83, "jump_Å": 0.2, "through": "1 N, 2 Ti", "top_eV": 2.8}, {"from": "2 N, 2 Ti", "site_eV": 2.59, "jump_Å": 0.2, "saddle": "none on the potential"}, {"from": "1 Al, 1 N, 2 Ti", "site_eV": 2.72, "jump_Å": 2.2, "through": "3 N, 3 Ti", "top_eV": 2.78}, {"from": "6 N, 6 Ti", "site_eV": 1.86, "jump_Å": 0.1, "saddle": "none on the potential"}, {"from": "6 N, 6 Ti", "site_eV": 2.0, "jump_Å": 0.2, "through": "6 N, 6 Ti", "rough_path's_top_eV": 2.62}, {"from": "6 N, 6 Ti", "site_eV": 2.23, "jump_Å": 2.6, "through": "1 N, 2 Ti", "rough_path's_top_eV": 3.25}, {"from": "1 N, 2 Ti", "site_eV": 3.18, "jump_Å": 2.9, "saddle": "none on the potential"}, {"from": "2 Al, 3 N, 3 Ti", "site_eV": 3.95, "jump_Å": 2.5, "through": "1 Al, 1 Ti", "rough_path's_top_eV": 5.5}, {"from": "1 Al, 1 N, 1 Ti", "site_eV": 3.65, "jump_Å": 3.2, "through": "3 Al, 2 N, 1 Ti", "rough_path's_top_eV": 3.95}]}}}, "cell 2": {"search": "On the potential, 220 starts, 100 shakes of the lower sites and 649 rough paths gave sites at 79 places over 1 Å apart, and 43 saddles. No saddles were found to join 27 of the paths that were refined, which count by their highest points. Of its 161 minima, 3 weren't used, as the glass there had made a move that, on the potential, also lowers it without the guest. In its further search for the lowest site, 1648 starts had the guest in a host atom's place, and that atom in a hole beside it.", "solution_energy_eV": {"r²SCAN": 3.53, "PBEsol": 3.01, "RPBE": 3.84}, "activation_energy_of_permeation_eV": {"r²SCAN": 7.76, "PBEsol": 7.21, "RPBE": 7.6}, "activation_energy_of_diffusion_eV": {"r²SCAN": 4.23, "PBEsol": 4.19, "RPBE": 3.76}, "r²SCAN": {"lowest_site": {"neighbours_Å": "Ti 2.57, Ti 2.58, Ti 2.58, N 2.69, Al 2.71, N 2.72, N 2.83, N 2.83, N 2.85, Ti 3.01, Ti 3.06, Ti 3.16", "charge_e": -0.14, "cell's_moment_μB": {"with_the_guest": 2.07, "glass_alone": 2.05}, "wavenumbers_per_cm": "176, 238, 267", "partial_volume_Å³": 19.2, "estimated_change_at_a_relaxed_volume_eV": -0.16, "host's_largest_move_Å": "N 2.36", "without_the_guest": "the glass relaxes to another state, at +0.35 eV on the searches' settings"}, "highest_saddle": {"neighbours_Å": "Ti 2.20, Al 2.32, Ti 2.33, N 2.41", "charge_e": -0.15, "cell's_moment_μB": {"with_the_guest": 1.47, "glass_alone": 2.05}, "wavenumbers_per_cm": "131, 301, 425", "partial_volume_Å³": 33.9, "estimated_change_at_a_relaxed_volume_eV": -0.48, "host's_largest_move_Å": "N 1.96", "without_the_guest": "the glass relaxes back"}, "total_energies_over_the_lowest_site's_on_the_searches'_settings_eV": {"an_even_sample_of_the_places": [["3 N, 4 Ti", 0.71], ["2 Al, 4 N, 3 Ti", 2.07], ["1 Al, 5 N, 4 Ti", 2.03], ["3 Al, 3 N, 2 Ti", 2.51], ["1 Al, 5 N, 4 Ti", 3.59], ["1 Al, 1 N, 5 Ti", 3.8], ["1 Al, 3 N, 4 Ti", 4.45], ["1 Al, 1 Ti", 4.49], ["1 Al, 3 N, 4 Ti", 5.15], ["1 Al, 2 N, 3 Ti", 6.37]], "one_period_of_the_chain": [{"from": "3 N, 4 Ti", "site_eV": 1.06, "jump_Å": 4.5, "through": "1 Al, 3 N, 2 Ti", "converged_saddle_eV": 4.29}, {"from": "1 Al, 4 N, 1 Ti", "site_eV": 2.41, "jump_Å": 0.0, "through": "1 Al, 4 N, 1 Ti", "top_eV": 2.75}, {"from": "1 Al, 4 N, 1 Ti", "site_eV": 2.56, "jump_Å": 2.2, "through": "6 Al, 3 N, 1 Ti", "rough_path's_top_eV": 4.08}, {"from": "6 Al, 3 N, 1 Ti", "site_eV": 4.05, "jump_Å": 2.4, "through": "5 Al, 2 N", "top_eV": 4.38}, {"from": "5 Al, 6 N, 1 Ti", "site_eV": 1.75, "jump_Å": 0.5, "through": "5 Al, 7 N, 1 Ti", "top_eV": 2.19}, {"from": "5 Al, 6 N, 1 Ti", "site_eV": 2.1, "jump_Å": 0.5, "through": "5 Al, 4 N, 1 Ti", "top_eV": 2.27}, {"from": "2 Al, 3 N, 1 Ti", "site_eV": 2.36, "jump_Å": 3.7, "through": "1 Al, 1 N, 2 Ti", "rough_path's_top_eV": 3.67}, {"from": "1 Al, 3 N, 3 Ti", "site_eV": 2.1, "jump_Å": 0.7, "through": "1 Al, 3 N, 3 Ti", "top_eV": 2.28}, {"from": "1 Al, 2 N, 3 Ti", "site_eV": 1.77, "jump_Å": 0.2, "through": "1 Al, 2 N, 2 Ti", "top_eV": 2.04}, {"from": "1 Al, 2 N, 3 Ti", "site_eV": 1.87, "jump_Å": 0.0, "through": "1 Al, 2 N, 3 Ti", "top_eV": 1.65}, {"from": "1 Al, 2 N, 3 Ti", "site_eV": 1.61, "jump_Å": 1.9, "through": "2 Al, 3 N, 2 Ti", "rough_path's_top_eV": 1.85}, {"from": "3 N, 3 Ti", "site_eV": 0.99, "jump_Å": 1.6, "through": "1 Al, 3 N, 4 Ti", "top_eV": 1.2}, {"from": "2 Al, 3 N, 4 Ti", "site_eV": 1.26, "jump_Å": 0.2, "through": "2 Al, 4 N, 4 Ti", "top_eV": 1.46}, {"from": "2 Al, 5 N, 4 Ti", "site_eV": 0.73, "jump_Å": 0.2, "through": "2 Al, 4 N, 4 Ti", "top_eV": 0.79}, {"from": "2 Al, 4 N, 4 Ti", "site_eV": 0.95, "jump_Å": 3.3, "through": "4 N, 5 Ti", "rough_path's_top_eV": 1.01}, {"from": "3 N, 4 Ti", "site_eV": 0.71, "jump_Å": 1.9, "through": "4 N, 5 Ti", "top_eV": 0.93}, {"from": "2 N, 3 Ti", "site_eV": 0.97, "jump_Å": 0.0, "through": "2 N, 3 Ti", "top_eV": 0.98}, {"from": "4 N, 3 Ti", "site_eV": 1.09, "jump_Å": 2.0, "through": "4 N, 5 Ti", "top_eV": 1.23}]}}}, "cell 3": {"search": "On the potential, 220 starts, 100 shakes of the lower sites and 593 rough paths gave sites at 64 places over 1 Å apart, and 36 saddles. No saddles were found to join 36 of the paths that were refined, which count by their highest points. Of its 167 minima, 5 weren't used, as the glass there had made a move that, on the potential, also lowers it without the guest. In its further search for the lowest site, 1585 starts had the guest in a host atom's place, and that atom in a hole beside it.", "solution_energy_eV": {"PBEsol": 2.12, "RPBE": 2.91}, "activation_energy_of_permeation_eV": {"r²SCAN": 7.24, "PBEsol": 6.71, "RPBE": 7.46}, "activation_energy_of_diffusion_eV": {"r²SCAN": 4.88, "PBEsol": 4.59, "RPBE": 4.55}, "r²SCAN": {"lowest_site": {"neighbours_Å": "Ti 2.44, N 2.70, Al 2.70, N 2.76, Ti 2.89, Ti 3.03", "charge_e": -0.12, "cell's_moment_μB": {"with_the_guest": 1.76, "glass_alone": 1.58}, "wavenumbers_per_cm": "151, 224, 256", "partial_volume_Å³": 6.8, "estimated_change_at_a_relaxed_volume_eV": -0.08, "host's_largest_move_Å": "N 3.01", "without_the_guest": "the glass relaxes to another state, at -0.25 eV on the searches' settings", "atoms_near": "Ti -2.35 -0.46 0.47; N 1.99 1.82 -0.04; Al 1.16 1.77 1.68; N -0.35 1.06 -2.53; Al 0.09 -1.23 2.53; N -0.31 -2.12 -1.94; Ti 1.12 -2.58 -0.68; N 1.12 -2.29 1.37; N -2.60 0.34 -1.39; Ti -1.33 -0.67 -2.64; N 0.72 0.44 2.93; N 2.66 -1.34 -0.70; N -1.74 -1.43 2.17; Ti 1.12 2.19 -1.99; N -0.56 2.60 1.88; Al -1.92 2.05 -1.90"}, "highest_saddle": {"neighbours_Å": "Ti 2.41, Ti 2.49, Ti 2.60, N 2.64, Ti 2.66, N 2.66, N 2.72, N 2.76, Ti 2.84", "charge_e": -0.22, "cell's_moment_μB": {"with_the_guest": 0.92, "glass_alone": 1.63}, "wavenumbers_per_cm": "152, 220, 311", "partial_volume_Å³": 15.9, "estimated_change_at_a_relaxed_volume_eV": -0.1, "host's_largest_move_Å": "N 1.93", "without_the_guest": "the glass relaxes to another state, at +1.72 eV on the searches' settings", "atoms_near": "Ti 0.89 2.04 -0.91; Ti 1.07 -1.99 1.04; Ti 0.58 -1.21 -2.23; N -0.68 -2.43 -0.77; Ti -1.18 0.21 2.37; N 1.51 1.93 1.05; N 0.25 0.82 -2.59; N -2.61 -0.11 0.88; Al -2.14 -1.83 0.34; Ti -2.33 1.62 0.02; N 0.49 -0.97 2.68; N 2.43 0.73 -1.45; N -0.83 2.90 -0.19; Ti 3.03 0.77 0.31; Ti 1.68 0.83 2.71; Ti -0.35 2.77 1.80"}, "total_energies_over_the_lowest_site's_on_the_searches'_settings_eV": {"an_even_sample_of_the_places": [["2 Al, 5 N, 8 Ti", 0.96], ["4 N, 3 Ti", 2.73], ["4 N, 4 Ti", 3.03], ["2 Ti", 3.06], ["3 N, 4 Ti", 4.22], ["1 Al, 4 N, 4 Ti", 4.57], ["1 Al, 2 N, 3 Ti", 5.11], ["1 Al, 2 N, 6 Ti", 5.13], ["3 N, 3 Ti", 6.26], ["2 Al, 2 N, 2 Ti", 6.18]], "one_period_of_the_chain": [{"from": "1 Al, 3 N, 5 Ti", "site_eV": 5.27, "jump_Å": 2.9, "through": "4 N, 5 Ti", "converged_saddle_eV": 5.22}, {"from": "1 N, 3 Ti", "site_eV": 3.41, "jump_Å": 0.1, "through": "1 N, 3 Ti", "top_eV": 3.68}, {"from": "3 Ti", "site_eV": 3.62, "jump_Å": 1.1, "through": "3 Ti", "rough_path's_top_eV": 3.98}, {"from": "3 N, 4 Ti", "site_eV": 3.35, "jump_Å": 1.2, "through": "3 N, 4 Ti", "top_eV": 3.55}, {"from": "1 Al, 1 N, 2 Ti", "site_eV": 2.82, "jump_Å": 2.1, "through": "1 Al, 1 Ti", "top_eV": 3.03}, {"from": "1 Al, 1 N, 3 Ti", "site_eV": 2.16, "jump_Å": 2.8, "through": "1 Al, 5 N, 3 Ti", "rough_path's_top_eV": 2.76}, {"from": "1 Al, 4 N, 3 Ti", "site_eV": 1.55, "jump_Å": 0.7, "saddle": "none on the potential"}, {"from": "6 N, 5 Ti", "site_eV": 1.9, "jump_Å": 3.4, "through": "2 Ti", "rough_path's_top_eV": 5.89}, {"from": "4 N, 5 Ti", "site_eV": 1.16, "jump_Å": 0.4, "through": "4 N, 5 Ti", "rough_path's_top_eV": 1.19}, {"from": "2 Al, 6 N, 3 Ti", "site_eV": 1.04, "jump_Å": 0.2, "saddle": "none on the potential"}, {"from": "1 Al, 4 N, 4 Ti", "site_eV": 1.81, "jump_Å": 0.4, "through": "1 Al, 4 N, 4 Ti", "rough_path's_top_eV": 2.26}, {"from": "4 N, 4 Ti", "site_eV": 2.29, "jump_Å": 0.7, "through": "1 Al, 4 N, 4 Ti", "rough_path's_top_eV": 2.27}, {"from": "3 N, 3 Ti", "site_eV": 1.39, "jump_Å": 0.8, "through": "1 Al, 4 N, 4 Ti", "rough_path's_top_eV": 2.6}, {"from": "1 Al, 4 N, 4 Ti", "site_eV": 2.67, "jump_Å": 0.7, "through": "2 Al, 5 N, 5 Ti", "top_eV": 2.86}, {"from": "1 Al, 5 N, 5 Ti", "site_eV": 2.53, "jump_Å": 2.2, "through": "1 Al, 5 N, 3 Ti", "rough_path's_top_eV": 3.82}, {"from": "3 Al, 4 N, 1 Ti", "site_eV": 2.66, "jump_Å": 0.6, "through": "1 Al, 4 N, 1 Ti", "top_eV": 3.15}, {"from": "1 Al, 5 N, 2 Ti", "site_eV": 2.81, "jump_Å": 0.5, "through": "2 Al, 5 N, 2 Ti", "rough_path's_top_eV": 3.6}, {"from": "3 Al, 5 N, 2 Ti", "site_eV": 2.13, "jump_Å": 0.3, "through": "3 Al, 5 N, 2 Ti", "top_eV": 2.51}, {"from": "3 Al, 5 N, 2 Ti", "site_eV": 2.4, "jump_Å": 0.1, "through": "3 Al, 5 N, 2 Ti", "top_eV": 2.4}, {"from": "3 Al, 5 N, 2 Ti", "site_eV": 2.38, "jump_Å": 0.6, "through": "1 Al, 5 N, 1 Ti", "top_eV": 3.18}, {"from": "1 Al, 5 N, 1 Ti", "site_eV": 2.95, "jump_Å": 0.4, "through": "1 Al, 5 N, 2 Ti", "top_eV": 3.84}, {"from": "1 Al, 3 N, 2 Ti", "site_eV": 3.33, "jump_Å": 3.0, "through": "2 Al, 3 N, 3 Ti", "rough_path's_top_eV": 5.08}, {"from": "2 Al, 5 N, 3 Ti", "site_eV": 5.15, "jump_Å": 1.8, "through": "1 Al, 3 N, 3 Ti", "top_eV": 5.4}, {"from": "1 Al, 3 N, 5 Ti", "site_eV": 5.05, "jump_Å": 0.2, "through": "1 Al, 3 N, 5 Ti", "top_eV": 5.04}, {"from": "1 Al, 5 N, 5 Ti", "site_eV": 3.68, "jump_Å": 0.3, "saddle": "none on the potential"}]}}}}, "doubts": ["Some of these results are doubtful; see the notes after them."], "notes_on_the_results": {"doubts": ["In cell 1, the guest at another site set off a fall of the glass's own, of 0.80 eV in r²SCAN on the searches' settings, so this cell isn't fully settled. Counted from that lower glass, the site was less deep. That glass's own saddles weren't calculated, so the activation energies are unsure by about as much as the fall.", "In cell 1, at the lowest site one of the host's N atoms has moved 3.5 Å, to another place. The search can miss lower sites of that sort, and the way to this one wasn't calculated.", "In cell 2, at the lowest site one of the host's N atoms has moved 2.4 Å, to another place. The search can miss lower sites of that sort, and the way to this one wasn't calculated.", "In cell 3, some or all of the glass's moves at the lowest site lead, without the guest, to a state 0.31 eV lower in r²SCAN. That energy counts from the lower glass, and the values that rest on it are unsure by as much.", "In cell 3, at the lowest site one of the host's N atoms has moved 3.0 Å, to another place. The search can miss lower sites of that sort, and the way to this one wasn't calculated.", "In cell 3, the motion across the highest saddle is chiefly that of the host's atoms, so the guest's own vibrations give a poor prefactor."]}, "run_times": ["r²SCAN relaxation of the glass alone, in VASP, 3 runs (120 atoms): 583 to 7,704 s each on 16 vCPUs (AMD EPYC, Intel Xeon).", "a map of the guest's sites and hops on the learned potential PET-MAD-S 1.6, 3 runs (121 atoms): 5,017 to 7,526 s each on 32 vCPUs (AMD EPYC, Intel Xeon).", "r²SCAN single points, relaxations and vibrations at the guest's sites, in VASP, 8 runs (121 atoms): 702 to 3,729 s each on 32 vCPUs (AMD EPYC, Intel Xeon).", "final r²SCAN single point without spin, in VASP, 13 runs (120 to 121 atoms): 760 to 1,445 s each on 32 vCPUs (AMD EPYC, Intel Xeon).", "final r²SCAN single point with spin, in VASP, 9 runs (120 to 121 atoms): 2,502 to 3,083 s each on 32 vCPUs (AMD EPYC, Intel Xeon).", "r²SCAN single points with and without spin, in VASP, 10 runs (120 to 121 atoms): 649 to 1,772 s each on 16 vCPUs (AMD EPYC, Intel Xeon).", "final PBEsol single point without spin, in VASP, 13 runs (120 to 121 atoms): 254 to 558 s each on 32 vCPUs (AMD EPYC, Intel Xeon).", "final RPBE single point without spin, in VASP, 13 runs (120 to 121 atoms): 294 to 805 s each on 32 vCPUs (AMD EPYC, Intel Xeon).", "r²SCAN relaxation of the glass with its guest taken out, in VASP, 46 runs (120 atoms): 609 to 4,429 s each on 16 vCPUs (AMD EPYC, Intel Xeon).", "r²SCAN single points, saddles and vibrations along the guest's chains of hops, in VASP, 3 runs (121 atoms): 9,600 to 16,004 s each on 32 vCPUs (AMD EPYC, Intel Xeon).", "the guest in the host's atoms' places, on the learned potential PET-MAD-S 1.6, 3 runs (121 atoms): 2,302 to 3,481 s each on 32 vCPUs (AMD EPYC).", "r²SCAN single points of the guest's gas or crystal, in VASP (1 atoms): 42 s on 16 vCPUs (AMD EPYC).", "PBEsol single points of the guest's gas or crystal, in VASP (1 atoms): 31 s on 16 vCPUs (AMD EPYC).", "RPBE single points of the guest's gas or crystal, in VASP (1 atoms): 34 s on 16 vCPUs (AMD EPYC)."]}